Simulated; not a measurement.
{"formula": "Sr2Mg2Sb3", "space_group": "C2/m", "property": "spin–orbit splittings at the band edges", "method": {"name": "r²SCAN with spin–orbit coupling", "program": "dft", "known_error": "In our tests on 11 semiconductors with no atom heavier than tellurium, r²SCAN's split-off energies were typically 5% under the measured ones (in Carrier and Wei, arXiv:cond-mat/0403409), while its gaps are usually too narrow, and its spin splittings have had only one test against measurement (Sakano et al., arXiv:1205.3005)."}, "notes": ["The bands, and so the gap, were made self-consistent with spin–orbit coupling, with no atom moved.", "The crystal has an inversion, which with time reversal keeps every level twofold, so no band's spins are split.", "Coordinates of k are in the reciprocal axes of the conventional cell.", "The remaining notes are on the crystal's structure and ground state.", "Without spin–orbit coupling, a narrow gap in r²SCAN+rVV10 of a compound of Sb, Te, Hg or Tl can be too wide as well as too narrow."], "structure": {"cell": {"a": 17.389, "b": 4.718, "c": 13.083, "beta": 125.79}, "sites": [["Sr", "4i", 0.1091, 0, 0.4581], ["Sr", "4i", 0.233, 0, 0.832], ["Mg", "4i", 0.0859, 0, 0.1568], ["Mg", "4i", 0.4582, 0, 0.1834], ["Sb", "4i", 0.1197, 0, 0.9678], ["Sb", "4i", 0.3435, 0, 0.6894], ["Sb", "4i", 0.4179, 0, 0.3719]], "relaxed_in": "r²SCAN+rVV10", "starting_structure": "a calculated one from the Alexandria database"}, "values": {"r²SCAN_gap_without_the_coupling_eV": 0.56, "r²SCAN_gap_with_the_coupling_eV": 0.53, "valence_top_at": "near k = (0.71, 0, 0.04)", "conduction_bottom_at": "zone-boundary point k = (1, 0, −0.5)", "valence_spin_splitting_meV": 0, "valence_spin_splitting_coefficient_α_eV_Å": 0, "conduction_spin_splitting_meV": 0, "conduction_spin_splitting_coefficient_α_eV_Å": 0}, "ground_state": {"method": "r²SCAN+rVV10", "program": "dft", "energy_above_hull_meV_per_atom": 15, "magnetic_order": "none"}, "notes_on_the_results": {"notes": ["Without the coupling, neither edge is a threefold level that lies clear of the other bands, so no split-off energy is given."]}, "run_times": {"this_property": ["r²SCAN single point (14 atoms, 24 k-points): 16 s on 4 vCPUs (AMD EPYC).", "r²SCAN single point (14 atoms, 108 k-points): 13 s on 16 vCPUs (AMD EPYC).", "r²SCAN single point with band energies, 3 runs (14 atoms, 81 k-points): from 10 s (bands at 20 k-points) to 19 s (bands at 115 k-points) on 16 vCPUs (AMD EPYC), summing to 44 s.", "r²SCAN+SOC single point with band energies (14 atoms, 40 k-points, with a search for the band edges over many further k-points): 30 s on 16 vCPUs (AMD EPYC).", "Together these used 24 vCPU-minutes."]}}